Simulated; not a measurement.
{"formula": "La2Rh4GeSb3", "space_group": "P-4m2", "property": "Mössbauer parameters", "of": {"nucleus": "121Sb"}, "method": {"name": "r²SCAN", "program": "dft", "known_error": "In our tests its isomer shifts missed 16 measured ones by 0.5 mm/s on average, and its quadrupole couplings missed 83 measured ones of various elements, three of them Sb's, by 10% in the median."}, "notes": ["The parameters are for atoms at rest. Velocities are for the γ ray of 37.13 keV. The coupling is eQVzz, for the ground level's tabulated quadrupole moment Q of −543 mb (Stone, IAEA, INDC(NDS)-0833, 2021). A site's number counts its element's sites in the structure's order.", "The hyperfine field rests on the calculated magnetic order, leaves out its orbital and dipolar parts, and isn't given as a value. At Sb in Pd₂MnSb it was 15% too large (Phys. Rev. C 13, OSTI 7362589).", "The isomer shift is against InSb, from the density at the nucleus by a straight line that is fitted to the measured shifts of 16 sites. In our tests that line put InSb itself at +0.47 mm/s, and not at zero. How well it ranks similar crystals hasn't been tested.", "Spin–orbit coupling is left out, which can move the gradients at and beside Sb. In our tests it moved some heavy elements' by next to nothing, and Bi's in Bi₂Se₃ by over half.", "The gradients are those of the magnetic state, whose order, uneven filling of the orbitals or slight distortion can give a site a gradient or an asymmetry that the structure's symmetry forbids.", "The remaining notes are on the crystal's structure and ground state.", "The magnetic orders were compared without spin–orbit coupling, which is strong on Rh, and can change which is lowest."], "caution": "The crystal's structure or ground state is in some doubt; see the notes after the results.", "structure": {"cell": {"a": 4.486, "c": 10.439}, "sites": [["La", "2g", 0, 0.5, 0.2578], ["Rh", "1a", 0, 0, 0], ["Rh", "1b", 0.5, 0.5, 0], ["Rh", "2g", 0, 0.5, 0.6172], ["Ge", "1c", 0.5, 0.5, 0.5], ["Sb", "1d", 0, 0, 0.5], ["Sb", "2g", 0, 0.5, 0.8659]], "relaxed_in": "r²SCAN", "starting_structure": "a calculated one from the Alexandria database"}, "values": {"sites": {"Sb1": {"isomer_shift_mm_per_s": 2.01, "quadrupole_coupling_mm_per_s": 5.59, "Vzz_1e21_V_per_m2": -12.7, "asymmetry": 0, "Vzz_axis": "along c", "contact_hyperfine_field_T": null}, "Sb2": {"isomer_shift_mm_per_s": 2.07, "quadrupole_coupling_mm_per_s": 0.96, "Vzz_1e21_V_per_m2": -2.18, "asymmetry": 0.33, "Vzz_axis": "along c (towards a neighbouring Rh)", "contact_hyperfine_field_T": null}}, "mean_isomer_shift_mm_per_s": 2.05}, "ground_state": {"method": "r²SCAN", "program": "dft", "energy_above_hull_meV_per_atom": 13, "magnetic_order": "ferromagnetic", "kind_of_order_is_decided_in_this_method": false}, "notes_on_the_results": {"notes": ["At Sb1 the calculation gives a contact hyperfine field of −0.5 T, counted as positive along the crystal's net spin moment.", "At Sb2 the calculation gives a contact hyperfine field of +3.6 T, counted as positive along the crystal's net spin moment.", "By Löwdin's projections, Sb1's valence shell holds 1.45 s and 3.32 p electrons, of which the p orbital along the axis of Vzz holds 1.22 electrons, and the two across it 1.05 each on average; Sb2's valence shell holds 1.50 s and 3.44 p electrons, of which the p orbital along the axis of Vzz holds 1.14 electrons, and the two across it 1.15 each on average. These counts move charge from anions to cations, so they compare only between sites with like neighbours, and to about 0.03 electron. In our tests an imbalance of under 0.2 electron followed the gradient poorly. In a few test crystals an s electron was worth about −19 mm/s of shift, and a p electron +1.", "The remaining notes are on the crystal's structure and ground state.", "The magnetic order is undecided, since the lowest states are too close to rank with confidence. DFT often gives a metal weak moments that the real one lacks, so this one's may not be real."]}, "run_times": {"this_property": ["r²SCAN single point with electric field gradients, 2 runs (10 atoms, spin-polarised): 54 s (864 k-points) and 1.8 min (1,960 k-points) on 16 vCPUs (AMD EPYC).", "r²SCAN single point (10 atoms, 512 k-points, spin-polarised): 42 s on 16 vCPUs (AMD EPYC).", "Together these used 54 vCPU-minutes."]}}